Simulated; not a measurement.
{"formula": "PbWO4", "space_group": "I4_1/a", "property": "the electronic and static permittivities, Born charges and optical vibrations at Γ", "method": {"name": "the dielectric response, starting from the crystal as relaxed in r²SCANh", "program": "our DFT code", "run_in": "r²SCANh", "by_quantity": ["birefringence: r²SCANh, of the electrons alone, at long wavelengths; in size", "refractive index: r²SCANh, of the electrons alone, at long wavelengths"], "in_general": "Perturbation theory gives the electronic permittivity and, except in most magnets, the Born charges. Where it can't take the ground state's functional, another stands in. Harmonic vibrations give the ions' part. Against measurements, r²SCAN's electronic permittivity was typically 5% off (HSE06's 2%), at worst 31% high or 66% low, and the top frequency 3%. Across 120 crystals, r²SCAN's static permittivity was typically 4% off below 20, and 21% above. Our DFT code gives the electrons' response and force constants. A repeat uses VASP. Our own scripts take slopes where runs give only forces or Berry phases, impose symmetry and sum rules, find the modes, and apply Gonze and Lee's formulas.", "caveats": ["Our DFT code calculated the response to a field and the vibrations at Γ by perturbation theory in r²SCANh, for the relaxed crystal. The force constants come from a coarser k-mesh than usual, and are corrected by the change that r²SCAN shows between the two. The field's k-mesh was a little too coarse. So the response is corrected by two thirds of the change that r²SCAN shows from that mesh to a converged one, since HSE06's electronic permittivity changed by about that share in our tests."]}, "structure": {"origin_choice": 2, "cell": {"a": 5.476, "c": 12.008}, "sites": [["Pb", "4a", 0, 0.25, 0.125], ["W", "4b", 0, 0.25, 0.625], ["O", "16f", 0.1406, 0.0185, 0.7071]], "relaxed_in": "r²SCANh", "starting_structure": "a measured one from the Crystallography Open Database"}, "values": {"electronic_permittivity": 4.38, "static_permittivity": 24.9, "refractive_index": 2.092, "birefringence": 0.057, "lowest_optical_vibration_at_Γ_in_cm⁻¹": 60, "highest_vibration_at_Γ_without_the_longitudinal_shift_in_cm⁻¹": 937, "highest_vibration_at_Γ_with_the_longitudinal_shift_in_cm⁻¹": 937}, "notes_on_the_results": {"notes": ["Our DFT code calculated the response to a field and the vibrations at Γ by perturbation theory in r²SCANh, for the relaxed crystal. The force constants come from a coarser k-mesh than usual, and are corrected by the change that r²SCAN shows between the two. The field's k-mesh was a little too coarse. So the response is corrected by two thirds of the change that r²SCAN shows from that mesh to a converged one, since HSE06's electronic permittivity changed by about that share in our tests. Uncorrected, its mean is 4.32.", "Electronic permittivity ε∞, with the ions held: 4.46 in the plane of a and b and 4.22 along c, with a mean of 4.38. Well below the gap and above the vibrations, the mean gives a refractive index of 2.092, and the birefringence is 0.057, with the lower index for a field along c.", "Born charges in e, as means over directions: Pb +3.84, W +4.92, O −2.19 (principal values −4.03, −1.60 and −0.93).", "Static permittivity, with the ions free and the cell held: 23.4 in the plane of a and b and 27.8 along c, with a mean of 24.9. Of the 20.5 that the ions add to the mean, 10.3 comes from the vibration at 75 cm⁻¹ (kinetic energy 45% Pb, 31% W and 24% O) and 6.81 from that at 60 cm⁻¹ (54% Pb, 35% W and 11% O). The polar vibrations' mean frequency, weighted by what each adds and taken over inverse squares, is 73 cm⁻¹.", "Optical vibrations at Γ, without the longitudinal shift, run from 60 to 937 cm⁻¹, and number 33. The lowest one's kinetic energy is 82% W and 17% O, and the highest one's 100% O. With the field that a long polar wave brings, the polar vibrations reach 901 cm⁻¹ at most, so the highest frequency is still the 937 of one that isn't polar."]}, "run_times": {"this_calculation": ["Our DFT code, r²SCANh DFPT Γ-point phonons with their ground state (12 atoms, 3×3×3 k-mesh): 14 min on 16 vCPUs (Intel Xeon).", "Our DFT code, r²SCAN DFPT Γ-point phonons with their ground state, 2 runs (12 atoms): 27 s (3×3×3 k-mesh) and 65 s (75 k-points) on 16 vCPUs (AMD EPYC).", "Our DFT code, r²SCANh single point (12 atoms, 16 k-points): 36 s on 16 vCPUs (Intel Xeon).", "Our DFT code, r²SCANh DFPT permittivity and Born charges with their ground state (12 atoms, 16 k-points): 76 s on 16 vCPUs (AMD EPYC).", "Our DFT code, r²SCAN DFPT permittivity and Born charges with their ground state (12 atoms, 16 k-points): 48 s on 4 vCPUs (Intel Xeon).", "Our DFT code, r²SCAN DFPT permittivity and Born charges with their ground state (12 atoms, 75 k-points, 144-point k-mesh for the field's response in a reduced basis): 1.8 min on 16 vCPUs (Intel Xeon).", "Together these used 5.2 vCPU-hours."]}}